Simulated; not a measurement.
{"formula": "Rb3Tl2I5", "space_group": "C2/m", "property": "electric field gradients and quadrupole couplings", "method": {"name": "r²SCAN+rVV10", "program": "dft", "known_error": "In our tests on 74 crystals, 83 quadrupole couplings of various elements lay typically 10% from the measured ones, and within 25% four times in five, though small ones can be far off."}, "notes": ["The gradients are for atoms at rest. Vzz is the tensor's principal value of largest size. A coupling is the size of eQVzz/h, for the isotope's tabulated quadrupole moment Q (Stone, IAEA, INDC(NDS)-0833, 2021). A site's number counts its element's sites in the structure's order.", "Spin–orbit coupling is left out, which can move the gradients at and beside Tl and I. In our tests it moved some heavy elements' by next to nothing, and Bi's in Bi₂Se₃ by over half.", "We haven't compared a gradient at Tl with measurement, so the known error doesn't cover it.", "The remaining notes are on the crystal's structure and ground state.", "Without spin–orbit coupling, the gap in r²SCAN+rVV10 of a halide of Tl or Pb is typically about 10% too narrow.", "With spin–orbit coupling a gap in r²SCAN+rVV10 is usually too narrow, so it needn't be nearer the real one than the gap without."], "caution": "Some of these results are doubtful; see the notes after them.", "values": {"sites": {"Rb1": {"Vzz_1e21_V_per_m2": 0.78, "asymmetry": 0.97, "isotope": "87Rb", "quadrupole_coupling_size_MHz": 2.51, "highest_NQR_line_MHz": 1.44}, "Rb2": {"Vzz_1e21_V_per_m2": 0.25, "asymmetry": 0.6, "isotope": "87Rb", "quadrupole_coupling_size_MHz": 0.791, "highest_NQR_line_MHz": 0.418}, "Tl": {"Vzz_1e21_V_per_m2": 1.11, "asymmetry": 0.5}, "I1": {"Vzz_1e21_V_per_m2": -9.15, "asymmetry": 0.26, "Vzz_axis": "towards a neighbouring Rb", "isotope": "127I", "quadrupole_coupling_size_MHz": 152, "highest_NQR_line_MHz": 45.1}, "I2": {"Vzz_1e21_V_per_m2": -0.45, "asymmetry": 0.85, "Vzz_axis": "at 79° to its shortest bond (to Tl)", "isotope": "127I", "quadrupole_coupling_size_MHz": 7.43, "highest_NQR_line_MHz": 2.01}, "I3": {"Vzz_1e21_V_per_m2": 4.89, "asymmetry": 0.25, "Vzz_axis": "along its bonds to Rb and Tl", "isotope": "127I", "quadrupole_coupling_size_MHz": 81.3, "highest_NQR_line_MHz": 24.1}}}, "structure": {"cell": {"a": 16.777, "b": 5.072, "c": 12.377, "beta": 119.38}, "sites": [["Rb", "2a", 0, 0, 0], ["Rb", "4i", 0.2038, 0, 0.7958], ["Tl", "4i", 0.4021, 0, 0.5961], ["I", "2c", 0, 0, 0.5], ["I", "4i", 0.1962, 0, 0.3111], ["I", "4i", 0.402, 0, 0.1075]], "relaxed_in": "r²SCAN+rVV10", "starting_structure": "a calculated one from the Alexandria database"}, "ground_state": {"method": "r²SCAN+rVV10", "program": "dft", "energy_above_hull_meV_per_atom": 13, "magnetic_order": "none"}, "notes_on_the_results": {"notes": ["By Löwdin's projections, I1's p orbital along the axis of Vzz holds 1.90 electrons, and the two across it 1.76 each on average; I2's p orbital along the axis of Vzz holds 1.84 electrons, and the two across it 1.83 each on average; I3's p orbital along the axis of Vzz holds 1.84 electrons, and the two across it 1.91 each on average. These counts move charge from anions to cations, so they compare only between sites with like neighbours, and to about 0.03 electron. In our tests an imbalance of under 0.2 electron followed the gradient poorly.", "Where the asymmetry is near 1, Vzz's sign and axis say little."]}, "run_times": {"this_property": ["r²SCAN+rVV10 single point with electric field gradients (10 atoms, 108 k-points): 6 s on 16 vCPUs (AMD EPYC).", "r²SCAN+rVV10 single point (10 atoms, 108 k-points): 10 s on 16 vCPUs (AMD EPYC).", "Together these used 4.3 vCPU-minutes."]}}